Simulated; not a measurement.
{"formula": "YBi12O20", "space_group": "I23", "property": "Bader charges", "method": {"name": "r²SCAN, with Bader's analysis of the density", "program": "our DFT code", "known_error": "In our tests on over 100 crystals, our DFT code's and VASP's mean charges of an element differed by 0.01 e in the median, and by about 0.3 e at most, in perchlorates, where our DFT code's match a calculation with all the electrons."}, "notes": ["Sites are numbered by element in the order of the structure's list, and are given only where an element's atoms differ by 0.05 e or more.", "A Bader charge is not an oxidation state: in a salt it's usually smaller, and in an alloy it also counts how the atoms share the space.", "Our own script averages the atoms' charges, and gives any maximum of the density on a bond between two like atoms of a non-metal or metalloid to those atoms.", "Electrons between the atoms, as in an electride, count as an atom's unless the density has a maximum there.", "The values leave out spin–orbit coupling."], "caution": "The crystal's structure or ground state is in some doubt; see the notes after the results.", "structure": {"cell": {"a": 10.21}, "sites": [["Y", "2a", 0, 0, 0], ["Bi", "24f", 0.0043, 0.1742, 0.3176], ["O", "8c", 0.1684, 0.1684, 0.1684], ["O", "8c", 0.3767, 0.3767, 0.3767], ["O", "24f", 0.0146, 0.3652, 0.7462]], "relaxed_in": "r²SCAN", "starting_structure": "a calculated one from the Materials Project"}, "values": {"mean_charges_e": {"Y": 2.17, "Bi": 1.89, "O": -1.24}, "charges_of_unlike_sites_e": {"O1": -1.25, "O2": -1.32, "O3": -1.21}, "mean_basin_volumes_Å3": {"Y": 13.1, "Bi": 19.5, "O": 14.2}}, "ground_state": {"method": "r²SCAN", "program": "our DFT code", "energy_above_hull_meV_per_atom": 60, "magnetic_order": "none"}, "notes_on_the_results": {"notes": ["The remaining notes are on the crystal's structure and ground state.", "The ground state's Fermi level lies about 0.1 eV below a gap of about 2.4 eV, with 1 hole between them for every 33 atoms. A functional without exact exchange, or a high symmetry, can spread out a carrier that the real crystal traps."]}, "run_times": {"this_property": ["Our DFT code, r²SCAN single point with Bader charges (33 atoms, 6×6×6 k-mesh): 20 s on 16 vCPUs (AMD EPYC)."]}}